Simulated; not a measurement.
{"series": "A molecule breaks one of a surface atom's bonds (the etchant: HF; the proton's relay: none; the surface: Si₀.₅Ge₀.₅(100), with OH on each dimer's Si and H on its Ge, on alternate sides of the row; the site: 4; the atom's end groups: (OH); the atom's bonds to the solid: 3; the kind of bond: one to the solid)", "what_changes": "the bond", "about": "These values are gathered from the members' own records, and the series may have further members that aren't given here. A pair of members is compared in the methods that have both. The methods disagree on it if two put it in opposite orders, each by more than any stated margin, and it's otherwise too close to tell if one is within that margin. Signs are counted likewise. A percentage is null where the mean size is within the margin. Agreement between methods doesn't show that they're right.", "quantities": [{"quantity": "the barrier from the lowest earlier minimum on the surface to the saddle, in eV", "methods_and_checks": ["Plane-wave PAW DFT on slabs in VASP 6.6.1, with no zero-point terms. A learned potential proposed the structures, r²SCAN+rVV10 converged them, and any other method is a single point on those. Where 17 saddles from the same search were set against experiments, mostly for small molecules on silicon and metals, r²SCAN+rVV10's energy from the gas was off by 0.38 eV on average (70% of their mean size), and too low in 16. Against seven measured activation energies of eliminations from silanes, halodisilanes and germanes in the gas, r²SCAN+rVV10 with zero-point terms was off by 0.18 eV on average (8%), and missed our mark on the changes between like reactions (0.28 eV off, or about 100% of their mean size). On those molecules ωB97M-V (7%) and CCSD(T) (5%) met our marks. The highest step of one atom's removal didn't predict the measured activation energies of eight whole etches of Si and SiO₂, and missed our mark. Three of those, all by halogens or their atoms, had a stage for which no path to a stable product was found, and the other five were off by 0.8 eV on average (about 80%). These checks, and any counts of repeated searches, are from calculations in our DFT code, another code. The quickest 26 of 28 steps that were searched afresh in both codes had the same sort of outcome, though in one a search found only a part of the path. Their r²SCAN+rVV10 barriers and other energies differed by a mean 0.018 eV (under 2%), and by at most 0.05 eV but for two reaction energies (0.13 and 0.28 eV), whose searches probably found different products. The other 2 weren't compared. RPBE has no dispersion term, so can put a state that dispersion binds, as it does a large adsorbed molecule, far too high. The methods' agreement is therefore also counted without it. A value “on a cluster” is a hybrid's on the slab, corrected to the named method on a cluster that is cut from it, and so isn't independent of that hybrid's."], "members": [{"member": "to *Ge (a back bond)", "note": "Its own record lists a doubt.", "r²SCAN+rVV10": 1.73, "HSE06-D3(BJ)": 1.92, "rev-vdW-DF2": 1.64, "RPBE": 1.74, "ωB97M-V on a cluster": 1.97}, {"member": "to *GeH (a dimer bond)", "note": "Its own record lists a doubt.", "r²SCAN+rVV10": 1.68, "HSE06-D3(BJ)": 1.79, "rev-vdW-DF2": 1.56, "RPBE": 1.63}], "agreement": {"margin": 0.03, "all methods but RPBE and ωB97M-V on a cluster": {"on_each_member's_sign": {"agree": 2, "disagree": 0}, "on_each_pair's_order": {"agree": 1, "disagree": 0}}, "all methods": {"on_each_member's_sign": {"agree": 2, "disagree": 0}, "on_each_pair's_order": {"agree": 1, "disagree": 0}}, "HSE06-D3(BJ) against r²SCAN+rVV10": {"on_each_member's_sign": {"agree": 2, "disagree": 0}, "on_each_pair's_order": {"agree": 1, "disagree": 0}, "mean_difference": 0.15, "mean_absolute_difference_as_percent_of_the_mean_size": 8.8, "mean_absolute_difference_in_changes_between_members_as_percent_of_their_mean_size": 160.0}, "rev-vdW-DF2 against r²SCAN+rVV10": {"on_each_member's_sign": {"agree": 2, "disagree": 0}, "on_each_pair's_order": {"agree": 1, "disagree": 0}, "mean_difference": -0.105, "mean_absolute_difference_as_percent_of_the_mean_size": 6.2, "mean_absolute_difference_in_changes_between_members_as_percent_of_their_mean_size": 60.0}, "RPBE against r²SCAN+rVV10": {"on_each_member's_sign": {"agree": 2, "disagree": 0}, "on_each_pair's_order": {"agree": 1, "disagree": 0}, "mean_difference": -0.02, "mean_absolute_difference_as_percent_of_the_mean_size": 1.8, "mean_absolute_difference_in_changes_between_members_as_percent_of_their_mean_size": 120.0}}}, {"quantity": "the largest rise on the whole way from the reactants to the products, any desorption included, in eV", "methods_and_checks": ["Plane-wave PAW DFT on slabs in VASP 6.6.1, with no zero-point terms. A learned potential proposed the structures, r²SCAN+rVV10 converged them, and any other method is a single point on those. Where 17 saddles from the same search were set against experiments, mostly for small molecules on silicon and metals, r²SCAN+rVV10's energy from the gas was off by 0.38 eV on average (70% of their mean size), and too low in 16. Against seven measured activation energies of eliminations from silanes, halodisilanes and germanes in the gas, r²SCAN+rVV10 with zero-point terms was off by 0.18 eV on average (8%), and missed our mark on the changes between like reactions (0.28 eV off, or about 100% of their mean size). On those molecules ωB97M-V (7%) and CCSD(T) (5%) met our marks. The highest step of one atom's removal didn't predict the measured activation energies of eight whole etches of Si and SiO₂, and missed our mark. Three of those, all by halogens or their atoms, had a stage for which no path to a stable product was found, and the other five were off by 0.8 eV on average (about 80%). These checks, and any counts of repeated searches, are from calculations in our DFT code, another code. The quickest 26 of 28 steps that were searched afresh in both codes had the same sort of outcome, though in one a search found only a part of the path. Their r²SCAN+rVV10 barriers and other energies differed by a mean 0.018 eV (under 2%), and by at most 0.05 eV but for two reaction energies (0.13 and 0.28 eV), whose searches probably found different products. The other 2 weren't compared. RPBE has no dispersion term, so can put a state that dispersion binds, as it does a large adsorbed molecule, far too high. The methods' agreement is therefore also counted without it. A value “on a cluster” is a hybrid's on the slab, corrected to the named method on a cluster that is cut from it, and so isn't independent of that hybrid's."], "members": [{"member": "to *Ge (a back bond)", "note": "Its own record lists a doubt.", "r²SCAN+rVV10": 1.73, "HSE06-D3(BJ)": 1.92, "rev-vdW-DF2": 1.64, "RPBE": 1.74, "ωB97M-V on a cluster": 1.97}, {"member": "to *GeH (a dimer bond)", "note": "Its own record lists a doubt.", "r²SCAN+rVV10": 1.68, "HSE06-D3(BJ)": 1.79, "rev-vdW-DF2": 1.56, "RPBE": 1.63}], "agreement": {"margin": 0.03, "all methods but RPBE and ωB97M-V on a cluster": {"on_each_member's_sign": {"agree": 2, "disagree": 0}, "on_each_pair's_order": {"agree": 1, "disagree": 0}}, "all methods": {"on_each_member's_sign": {"agree": 2, "disagree": 0}, "on_each_pair's_order": {"agree": 1, "disagree": 0}}, "HSE06-D3(BJ) against r²SCAN+rVV10": {"on_each_member's_sign": {"agree": 2, "disagree": 0}, "on_each_pair's_order": {"agree": 1, "disagree": 0}, "mean_difference": 0.15, "mean_absolute_difference_as_percent_of_the_mean_size": 8.8, "mean_absolute_difference_in_changes_between_members_as_percent_of_their_mean_size": 160.0}, "rev-vdW-DF2 against r²SCAN+rVV10": {"on_each_member's_sign": {"agree": 2, "disagree": 0}, "on_each_pair's_order": {"agree": 1, "disagree": 0}, "mean_difference": -0.105, "mean_absolute_difference_as_percent_of_the_mean_size": 6.2, "mean_absolute_difference_in_changes_between_members_as_percent_of_their_mean_size": 60.0}, "RPBE against r²SCAN+rVV10": {"on_each_member's_sign": {"agree": 2, "disagree": 0}, "on_each_pair's_order": {"agree": 1, "disagree": 0}, "mean_difference": -0.02, "mean_absolute_difference_as_percent_of_the_mean_size": 1.8, "mean_absolute_difference_in_changes_between_members_as_percent_of_their_mean_size": 120.0}}}, {"quantity": "the saddle's energy from the gas, in eV", "methods_and_checks": ["Plane-wave PAW DFT on slabs in VASP 6.6.1, with no zero-point terms. A learned potential proposed the structures, r²SCAN+rVV10 converged them, and any other method is a single point on those. Where 17 saddles from the same search were set against experiments, mostly for small molecules on silicon and metals, r²SCAN+rVV10's energy from the gas was off by 0.38 eV on average (70% of their mean size), and too low in 16. Against seven measured activation energies of eliminations from silanes, halodisilanes and germanes in the gas, r²SCAN+rVV10 with zero-point terms was off by 0.18 eV on average (8%), and missed our mark on the changes between like reactions (0.28 eV off, or about 100% of their mean size). On those molecules ωB97M-V (7%) and CCSD(T) (5%) met our marks. The highest step of one atom's removal didn't predict the measured activation energies of eight whole etches of Si and SiO₂, and missed our mark. Three of those, all by halogens or their atoms, had a stage for which no path to a stable product was found, and the other five were off by 0.8 eV on average (about 80%). These checks, and any counts of repeated searches, are from calculations in our DFT code, another code. The quickest 26 of 28 steps that were searched afresh in both codes had the same sort of outcome, though in one a search found only a part of the path. Their r²SCAN+rVV10 barriers and other energies differed by a mean 0.018 eV (under 2%), and by at most 0.05 eV but for two reaction energies (0.13 and 0.28 eV), whose searches probably found different products. The other 2 weren't compared. RPBE has no dispersion term, so can put a state that dispersion binds, as it does a large adsorbed molecule, far too high. The methods' agreement is therefore also counted without it. A value “on a cluster” is a hybrid's on the slab, corrected to the named method on a cluster that is cut from it, and so isn't independent of that hybrid's."], "members": [{"member": "to *Ge (a back bond)", "note": "Its own record lists a doubt.", "r²SCAN+rVV10": 1.03, "HSE06-D3(BJ)": 1.28, "rev-vdW-DF2": 0.98, "RPBE": 1.4, "ωB97M-V on a cluster": 1.31}, {"member": "to *GeH (a dimer bond)", "note": "Its own record lists a doubt.", "r²SCAN+rVV10": 0.95, "HSE06-D3(BJ)": 1.13, "rev-vdW-DF2": 0.87, "RPBE": 1.27, "ωB97M-V on a cluster": 1.13}], "agreement": {"margin": 0.03, "all methods but RPBE and ωB97M-V on a cluster": {"on_each_member's_sign": {"agree": 2, "disagree": 0}, "on_each_pair's_order": {"agree": 1, "disagree": 0}}, "all methods": {"on_each_member's_sign": {"agree": 2, "disagree": 0}, "on_each_pair's_order": {"agree": 1, "disagree": 0}}, "HSE06-D3(BJ) against r²SCAN+rVV10": {"on_each_member's_sign": {"agree": 2, "disagree": 0}, "on_each_pair's_order": {"agree": 1, "disagree": 0}, "mean_difference": 0.215, "mean_absolute_difference_as_percent_of_the_mean_size": 21.7, "mean_absolute_difference_in_changes_between_members_as_percent_of_their_mean_size": 87.5}, "rev-vdW-DF2 against r²SCAN+rVV10": {"on_each_member's_sign": {"agree": 2, "disagree": 0}, "on_each_pair's_order": {"agree": 1, "disagree": 0}, "mean_difference": -0.065, "mean_absolute_difference_as_percent_of_the_mean_size": 6.6, "mean_absolute_difference_in_changes_between_members_as_percent_of_their_mean_size": 37.5}, "RPBE against r²SCAN+rVV10": {"on_each_member's_sign": {"agree": 2, "disagree": 0}, "on_each_pair's_order": {"agree": 1, "disagree": 0}, "mean_difference": 0.345, "mean_absolute_difference_as_percent_of_the_mean_size": 34.8, "mean_absolute_difference_in_changes_between_members_as_percent_of_their_mean_size": 62.5}, "ωB97M-V on a cluster against r²SCAN+rVV10": {"on_each_member's_sign": {"agree": 2, "disagree": 0}, "on_each_pair's_order": {"agree": 1, "disagree": 0}, "mean_difference": 0.23, "mean_absolute_difference_as_percent_of_the_mean_size": 23.2, "mean_absolute_difference_in_changes_between_members_as_percent_of_their_mean_size": 125.0}}}, {"quantity": "the adsorption energy, in eV", "methods_and_checks": ["Plane-wave PAW DFT on slabs in VASP 6.6.1, with no zero-point terms. A learned potential proposed the structures, r²SCAN+rVV10 converged them, and any other method is a single point on those. Where 17 saddles from the same search were set against experiments, mostly for small molecules on silicon and metals, r²SCAN+rVV10's energy from the gas was off by 0.38 eV on average (70% of their mean size), and too low in 16. Against seven measured activation energies of eliminations from silanes, halodisilanes and germanes in the gas, r²SCAN+rVV10 with zero-point terms was off by 0.18 eV on average (8%), and missed our mark on the changes between like reactions (0.28 eV off, or about 100% of their mean size). On those molecules ωB97M-V (7%) and CCSD(T) (5%) met our marks. The highest step of one atom's removal didn't predict the measured activation energies of eight whole etches of Si and SiO₂, and missed our mark. Three of those, all by halogens or their atoms, had a stage for which no path to a stable product was found, and the other five were off by 0.8 eV on average (about 80%). These checks, and any counts of repeated searches, are from calculations in our DFT code, another code. The quickest 26 of 28 steps that were searched afresh in both codes had the same sort of outcome, though in one a search found only a part of the path. Their r²SCAN+rVV10 barriers and other energies differed by a mean 0.018 eV (under 2%), and by at most 0.05 eV but for two reaction energies (0.13 and 0.28 eV), whose searches probably found different products. The other 2 weren't compared. RPBE has no dispersion term, so can put a state that dispersion binds, as it does a large adsorbed molecule, far too high. The methods' agreement is therefore also counted without it. A value “on a cluster” is a hybrid's on the slab, corrected to the named method on a cluster that is cut from it, and so isn't independent of that hybrid's."], "members": [{"member": "to *Ge (a back bond)", "note": "Its own record lists a doubt.", "r²SCAN+rVV10": -0.7, "HSE06-D3(BJ)": -0.64, "rev-vdW-DF2": -0.66, "RPBE": -0.35, "ωB97M-V on a cluster": -0.66}, {"member": "to *GeH (a dimer bond)", "note": "Its own record lists a doubt.", "r²SCAN+rVV10": -0.73, "HSE06-D3(BJ)": -0.66, "rev-vdW-DF2": -0.69, "RPBE": -0.35}], "agreement": {"margin": 0.03, "all methods but RPBE and ωB97M-V on a cluster": {"on_each_member's_sign": {"agree": 2, "disagree": 0}, "on_each_pair's_order": {"agree": 0, "disagree": 0, "too_close_to_tell": 1}}, "all methods": {"on_each_member's_sign": {"agree": 2, "disagree": 0}, "on_each_pair's_order": {"agree": 0, "disagree": 0, "too_close_to_tell": 1}}, "HSE06-D3(BJ) against r²SCAN+rVV10": {"on_each_member's_sign": {"agree": 2, "disagree": 0}, "on_each_pair's_order": {"agree": 0, "disagree": 0, "too_close_to_tell": 1}, "mean_difference": 0.065, "mean_absolute_difference_as_percent_of_the_mean_size": 9.1, "mean_absolute_difference_in_changes_between_members_as_percent_of_their_mean_size": 33.3}, "rev-vdW-DF2 against r²SCAN+rVV10": {"on_each_member's_sign": {"agree": 2, "disagree": 0}, "on_each_pair's_order": {"agree": 0, "disagree": 0, "too_close_to_tell": 1}, "mean_difference": 0.04, "mean_absolute_difference_as_percent_of_the_mean_size": 5.6, "mean_absolute_difference_in_changes_between_members_as_percent_of_their_mean_size": 0.0}, "RPBE against r²SCAN+rVV10": {"on_each_member's_sign": {"agree": 2, "disagree": 0}, "on_each_pair's_order": {"agree": 0, "disagree": 0, "too_close_to_tell": 1}, "mean_difference": 0.365, "mean_absolute_difference_as_percent_of_the_mean_size": 51.0, "mean_absolute_difference_in_changes_between_members_as_percent_of_their_mean_size": 100.0}}}, {"quantity": "the reaction energy, in eV", "methods_and_checks": ["Plane-wave PAW DFT on slabs in VASP 6.6.1, with no zero-point terms. A learned potential proposed the structures, r²SCAN+rVV10 converged them, and any other method is a single point on those. Where 17 saddles from the same search were set against experiments, mostly for small molecules on silicon and metals, r²SCAN+rVV10's energy from the gas was off by 0.38 eV on average (70% of their mean size), and too low in 16. Against seven measured activation energies of eliminations from silanes, halodisilanes and germanes in the gas, r²SCAN+rVV10 with zero-point terms was off by 0.18 eV on average (8%), and missed our mark on the changes between like reactions (0.28 eV off, or about 100% of their mean size). On those molecules ωB97M-V (7%) and CCSD(T) (5%) met our marks. The highest step of one atom's removal didn't predict the measured activation energies of eight whole etches of Si and SiO₂, and missed our mark. Three of those, all by halogens or their atoms, had a stage for which no path to a stable product was found, and the other five were off by 0.8 eV on average (about 80%). These checks, and any counts of repeated searches, are from calculations in our DFT code, another code. The quickest 26 of 28 steps that were searched afresh in both codes had the same sort of outcome, though in one a search found only a part of the path. Their r²SCAN+rVV10 barriers and other energies differed by a mean 0.018 eV (under 2%), and by at most 0.05 eV but for two reaction energies (0.13 and 0.28 eV), whose searches probably found different products. The other 2 weren't compared. RPBE has no dispersion term, so can put a state that dispersion binds, as it does a large adsorbed molecule, far too high. The methods' agreement is therefore also counted without it. A value “on a cluster” is a hybrid's on the slab, corrected to the named method on a cluster that is cut from it, and so isn't independent of that hybrid's."], "members": [{"member": "to *Ge (a back bond)", "note": "Its own record lists a doubt. It's to the lowest product found, which is at another bond or site than the path. The path's own is -0.74 eV in r²SCAN+rVV10.", "r²SCAN+rVV10": -0.9, "HSE06-D3(BJ)": -0.68, "rev-vdW-DF2": -0.77, "RPBE": -0.36}, {"member": "to *GeH (a dimer bond)", "note": "Its own record lists a doubt.", "r²SCAN+rVV10": -1.46, "HSE06-D3(BJ)": -1.28, "rev-vdW-DF2": -1.28, "RPBE": -0.83, "ωB97M-V on a cluster": -1.48}], "agreement": {"margin": 0.03, "all methods but RPBE and ωB97M-V on a cluster": {"on_each_member's_sign": {"agree": 2, "disagree": 0}, "on_each_pair's_order": {"agree": 1, "disagree": 0}}, "all methods": {"on_each_member's_sign": {"agree": 2, "disagree": 0}, "on_each_pair's_order": {"agree": 1, "disagree": 0}}, "HSE06-D3(BJ) against r²SCAN+rVV10": {"on_each_member's_sign": {"agree": 2, "disagree": 0}, "on_each_pair's_order": {"agree": 1, "disagree": 0}, "mean_difference": 0.2, "mean_absolute_difference_as_percent_of_the_mean_size": 16.9, "mean_absolute_difference_in_changes_between_members_as_percent_of_their_mean_size": 7.1}, "rev-vdW-DF2 against r²SCAN+rVV10": {"on_each_member's_sign": {"agree": 2, "disagree": 0}, "on_each_pair's_order": {"agree": 1, "disagree": 0}, "mean_difference": 0.155, "mean_absolute_difference_as_percent_of_the_mean_size": 13.1, "mean_absolute_difference_in_changes_between_members_as_percent_of_their_mean_size": 8.9}, "RPBE against r²SCAN+rVV10": {"on_each_member's_sign": {"agree": 2, "disagree": 0}, "on_each_pair's_order": {"agree": 1, "disagree": 0}, "mean_difference": 0.585, "mean_absolute_difference_as_percent_of_the_mean_size": 49.6, "mean_absolute_difference_in_changes_between_members_as_percent_of_their_mean_size": 16.1}}}]}